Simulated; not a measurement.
{"formula": "Cs2CuF6", "space_group": "I4/mmm", "property": "relaxed structure and formation energy", "method": {"name": "r²SCAN", "program": "dft", "known_error": "On oxides and halides in our tests, it missed measured formation enthalpies by 0.07 eV per atom and volumes by 1% on average. Its competing phases and elements may have used one too. Put on one zero, their energies agreed within 0.13 meV per atom in nine of ten, but about one magnetic run in fifty ended in another state."}, "notes": ["A learned potential took the relaxation's first steps, and DFT finished it. No distortion of lower symmetry was looked for, except any that an order of spins or orbitals brings, so the crystal may be unstable against one.", "The hull is built from a list of measured and predicted phases of these elements, in the same method. Most of those were relaxed by a learned potential and then loosely by DFT, which in a few left the potential's cell as it was.", "In our tests the cohesive energies of 22 transition metals missed by 0.4 eV per atom on average, and a compound carries its elements' errors in proportion.", "A label such as F1 counts that element's sites, in the structure's order.", "The formation energy is relative to bcc Cs, fcc Cu and F₂ molecules.", "r²SCAN can choose the wrong magnetic order, or give one to a crystal that really has none."], "caution": "Some of these results are doubtful; see the notes after them.", "structure": {"cell": {"a": 6.425, "c": 8.615}, "sites": [["Cs", "4d", 0, 0.5, 0.25], ["Cu", "2a", 0, 0, 0], ["F", "4e", 0, 0, 0.2038], ["F", "8h", 0.2047, 0.2047, 0]], "relaxed_in": "r²SCAN", "before_relaxation": {"source": "a measured one from the Crystallography Open Database", "space_group": "Fm-3m", "cell": {"a": 8.873}, "sites": [["Cs", "8c", 0.25, 0.25, 0.25], ["Cu", "4a", 0, 0, 0], ["F", "24e", 0.199, 0, 0]]}}, "values": {"formation_energy_eV_per_atom": -2.221, "energy_above_hull_meV_per_atom": 0, "cohesive_energy_eV_per_atom": 3.39, "band_gap_eV": 0.31, "gap_is_direct": true, "least_direct_gap_eV": 0.31, "density_g_per_cm3": 4.14, "volume_Å3_per_atom": 19.76, "magnetic_order": "ferromagnetic", "kind_of_order_is_decided_in_this_method": false, "net_moment_μB_per_formula_unit": 1.0, "dimensions_of_bonding": 3, "is_polar": false, "nearest_neighbours_Å": {"Cu–F": 1.76, "Cs–F": 3.16}, "neighbours": {"Cs": "12 F (8 at 3.16 and 4 at 3.24 Å) [distorted CsF₁₂ cuboctahedron]", "Cu": "6 F (2 at 1.76 and 4 at 1.86 Å) [CuF₆ octahedron]", "F1": "1 Cu at 1.76 Å and 4 Cs at 3.24 Å", "F2": "1 Cu at 1.86 Å and 4 Cs at 3.16 Å"}, "shortest_distances_of_other_pairs_Å": {"Cs–Cu": 3.87}, "lowest_mixture_of_other_formulas": [{"formula": "Cs2CuF5", "space_group": "P4/mmm", "share_of_atoms": 0.889, "formation_energy_eV_per_atom": -2.442, "structure_is_from": "Alexandria"}, {"formula": "F2", "space_group": "C2/c", "share_of_atoms": 0.111, "formation_energy_eV_per_atom": -0.048, "structure_is_from": "the Materials Project"}], "energy_above_that_mixture_meV_per_atom": -44}, "measured": ["Measured at an unlisted temperature, in space group Fm-3m: a = 8.873 Å (Kissel and Hoppe, Zeitschrift für anorganische und allgemeine Chemie 559, 40, 1988; COD 1540258). The relaxed volume is 1.8% larger. The relaxed crystal is less symmetric than the measured one: its cell's shape differs by strains of up to 3.5%, and its atoms are displaced by up to 0.05 Å.", "Measured on Cs2CuF6 (Fm-3m): volume 19.41 Å³/atom (diffraction)."], "notes_on_the_results": {"notes": ["Another state ties with parallel spins, which are shown by convention.", "The lowest orders that were compared lie within 1 meV per magnetic atom of each other, so in this method the crystal would order only below about 10 K, if at all, unless other pairs of spins couple more strongly.", "In a separate calculation of its elastic constants at 0 K, a strain lowered the structure's energy, so it came out mechanically unstable. These values are for it undistorted.", "The crystal's relaxation began in space group Fm-3m with 9 atoms in the primitive cell, and didn't keep that symmetry.", "Learned potentials relaxed some other structures of this formula and put them higher, and DFT didn't calculate them, so one may still be lower.", "The magnetic order is undecided, since the lowest states are too close to rank with confidence.", "The starting structure's symmetry leaves electrons in a partly filled degenerate level, so strains that split it were tried too, and led to this state.", "The band gap is direct, at the zone-boundary point k = (0, 0, 1). Both edges of the gap belong to the majority spin. Here k is in the reciprocal axes of the conventional cell.", "Without a U, the gap in r²SCAN of a compound with moments on an open d shell can be several times too narrow."]}, "run_times": {"relaxation_and_ground_state": ["r²SCAN single point, 16 runs: from 6 s (9 atoms, 6×6×6 k-mesh, light settings) to 20 s (9 atoms, 192 k-points, spin-polarised) on 4 vCPUs, summing to 2.7 min.", "r²SCAN single point, 3 runs (spin-polarised): from 4 s (18 atoms, 108 k-points, light settings) to 17 s (36 atoms, 64 k-points, light settings) on 16 vCPUs (AMD EPYC), summing to 32 s.", "r²SCAN relaxation, 2 runs (9 atoms, 6×6×6 k-mesh, spin-polarised): 5 s (5 steps) and 14 s (9 steps) on 16 vCPUs (AMD EPYC).", "r²SCAN single point with band energies (9 atoms, 192 k-points, bands at 94 k-points, spin-polarised): 8 s on 16 vCPUs (AMD EPYC).", "r²SCAN single point with band energies, 2 runs (9 atoms, 192 k-points, spin-polarised): 10 s (bands at 11 k-points) and 13 s (bands at 19 k-points) on 4 vCPUs (AMD EPYC).", "Together these used 28 vCPU-minutes."]}}